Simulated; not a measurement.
{"material": "amorphous SiO₂/largely crystalline HfO₂ with an oxide layer of 75% Pa and 25% V", "family": "dipole layers between amorphous silica and largely crystalline hafnia", "design": {"dopant": "V", "codopant": "Pa", "share": 75}, "added_cations_1e14_per_cm2": {"Pa": 5.44, "V": 1.81}, "method": "Learned potentials made this structure. NEP89 quenched the two films, and PET-MAD relaxed them, and then, with every mass set to 25 u, melted the middle of the stack at 5000 K, held it at 3200 K for 4.5 ps, cooled it to 1400 K in 9 ps and then to 100 K, and relaxed it. r²SCAN at 500 eV (PAW, Γ point, dipole correction) then relaxed it for up to 12 steps, towards 0.12 eV/Å. Atoms tagged 0 stayed where the potentials put them, and those tagged 2 moved as one body. The undoped stacks' and crystalline oxides' values were calculated beforehand in the DFT code, with the same PAW files. A threshold shift is the vacuum step of a blank, which is the same stack with a layer of HfO₂, less this stack's.", "check_against_measurements": "This method missed its check: for six elements, differences between mean shifts were 0.32 V off, where 0.25 was allowed and predicting no change gives 0.44. That supports a large change's direction, and not its size. The other quantities are unchecked. No measured shift was compared for Pa. No measured shift was compared for V.", "limits": "There is no silicon channel, gate metal or fixed charge, and the layer was put at the interface by hand. The potentials have no explicit long-range electrostatics. PET-MAD's energies favour large dipoles more than r²SCAN's do, so it probably exaggerates differences between layers. The slab's free faces can set its gap. The melt's height is fixed by an assumed volume for each oxide, which the added thickness mostly repeats.", "note": "This is one small glass. Its step scatters from glass to glass by 0.6 to 1.2 V, depending on the layer, so only the mean of many is a prediction. A state's shares are as the DFT code divides it among the atoms, and another division would give other shares.", "zero_of_the_shifts": "The blank only adds HfO₂ to HfO₂, which should shift nothing, yet its vacuum step lies 0.26 ± 0.05 V from that of the stack with no layer, for an unknown cause. So the zero of these shifts is unsure by about that much, and those from the blank were mostly more negative than the measured ones.", "threshold_shift_of_all_cells_V": {"mean": -0.267, "standard_error": 0.06, "cells": 127, "mean_from_the_stack_with_no_layer": -0.001}, "r2SCAN": {"vacuum_step_hafnia_less_silica_eV": -1.993, "slab_gap_eV": 2.479, "highest_filled_state_shares": {"Si": 0.04, "O": 0.94, "Hf": 0.01, "Pa": 0.01, "V": 0.0}, "lowest_empty_state_shares": {"Si": 0.0, "O": 0.24, "Hf": 0.02, "Pa": 0.06, "V": 0.68}, "threshold_shift_V": 0.484, "largest_force_left_eV_per_angstrom": 0.117, "dopants": {"Pa": {"effective_coordination_number": 5.88, "oxygen_bond_angstrom": 2.205, "share_of_its_oxygens_on_Si": 0.15, "share_of_its_oxygens_on_Hf": 0.73}, "V": {"effective_coordination_number": 3.84, "oxygen_bond_angstrom": 1.722, "share_of_its_oxygens_on_Si": 0.12, "share_of_its_oxygens_on_Hf": 0.5}}, "Si_O_Si_bridges": 45, "oxygens_on_one_Si": 7, "O_O_bonds": 0}, "structure_from_the_learned_potentials": {"cell_angstrom": [10.5, 10.5, 30.0], "elements": "Si O O O O O O Si O Si O O Si O Si Si O O O O O O O Si O Si Si Si O Si O O Si O Si O O O Si Si O O O O O O Si Si O O O O O O Si Si O O O O O Si Si O O O O Si O Si O Si O Hf Hf O Hf Hf Hf O O Hf Hf O O Hf Hf O Hf O O O O O O O Hf O Hf Hf O O O Hf O O O O O O Hf O O Hf O O O Hf O O O Hf O O O Hf O Hf O O O O O O O Hf Hf O Hf Hf O O O O Pa O O Pa O O O O O O Pa O O Pa O Pa O O Pa O O O O V V O O O", "tags": "0001010101010001011001101010100111000001011010011110001100101100101111101222212122212212112121222111122122112211111112222221122111212121122121111111111111111111111111111111", "positions_angstrom": [[4.192, 7.309, 6.314], [10.113, 2.678, 6.99], [5.676, 0.878, 5.192], [4.37, 4.26, 12.102], [7.445, 2.252, 6.697], [4.38, 6.826, 20.859], [2.158, 2.069, 6.468], [6.124, 9.365, 11.053], [2.629, 6.923, 6.086], [10.112, 0.605, 14.594], [1.363, 6.406, 8.414], [2.468, 5.389, 10.615], [7.486, 5.762, 8.648], [6.693, 7.176, 8.535], [5.198, 10.013, 6.011], [8.113, 0.367, 9.791], [8.448, 8.192, 6.447], [7.734, 5.682, 10.284], [9.039, 6.969, 12.454], [10.499, 6.681, 6.047], [5.989, 3.708, 5.324], [2.326, 3.167, 13.541], [2.371, 7.949, 10.544], [3.377, 1.341, 7.264], [4.505, 0.292, 14.749], [1.363, 6.176, 6.787], [10.452, 0.23, 11.537], [5.959, 2.256, 6.074], [0.193, 1.871, 15.448], [1.162, 3.162, 7.15], [6.44, 9.789, 7.032], [6.562, 6.159, 12.642], [1.603, 6.599, 9.97], [8.922, 0.557, 11.168], [8.837, 1.728, 7.295], [5.156, 6.067, 5.954], [8.263, 9.516, 8.85], [6.666, 4.734, 7.694], [5.213, 7.354, 9.152], [10.427, 7.576, 11.899], [4.788, 8.552, 5.408], [2.722, 2.786, 10.936], [4.892, 6.025, 10.044], [4.737, 2.256, 7.174], [6.584, 0.244, 10.304], [1.644, 3.34, 8.706], [6.424, 5.077, 6.1], [4.302, 10.467, 13.199], [4.08, 1.398, 12.457], [4.289, 7.629, 17.567], [1.247, 7.477, 12.862], [8.926, 6.031, 7.965], [8.643, 1.626, 8.902], [3.774, 10.405, 6.68], [3.442, 2.875, 12.386], [7.657, 6.712, 11.599], [4.245, 7.67, 7.912], [7.83, 5.786, 5.6], [5.029, 8.653, 10.102], [1.404, 4.589, 6.464], [0.041, 6.322, 17.21], [2.66, 7.989, 12.188], [8.938, 6.659, 6.454], [8.978, 0.225, 6.682], [10.476, 9.124, 11.406], [2.813, 1.052, 8.761], [0.126, 6.64, 10.59], [1.975, 2.054, 9.747], [0.871, 1.071, 10.481], [3.924, 5.613, 11.292], [7.292, 8.246, 11.175], [8.029, 9.513, 7.24], [7.798, 6.731, 21.077], [9.581, 1.503, 24.381], [4.333, 9.336, 23.28], [0.834, 7.897, 24.805], [6.082, 1.501, 24.382], [6.202, 7.144, 16.894], [9.581, 6.752, 24.38], [4.382, 9.596, 21.192], [2.583, 8.22, 22.988], [7.831, 9.339, 23.284], [2.583, 6.749, 24.377], [4.306, 4.272, 21.089], [0.829, 5.457, 24.747], [0.832, 4.086, 23.279], [7.939, 8.141, 19.662], [7.827, 5.459, 24.754], [2.506, 0.55, 20.62], [9.974, 7.285, 19.834], [7.833, 2.651, 24.808], [8.5, 1.069, 14.628], [6.082, 2.972, 22.992], [9.824, 3.611, 19.353], [7.833, 7.901, 24.808], [4.332, 7.898, 24.806], [7.831, 4.089, 23.282], [7.813, 3.852, 13.562], [5.278, 1.847, 15.805], [6.066, 0.465, 20.647], [7.934, 1.544, 20.627], [2.582, 2.969, 22.987], [4.33, 2.648, 24.806], [4.422, 8.342, 19.527], [7.827, 0.21, 24.756], [9.57, 0.25, 22.797], [1.824, 7.972, 16.852], [6.2, 7.031, 19.074], [0.835, 2.648, 24.805], [2.578, 0.245, 22.795], [2.73, 5.561, 20.639], [7.782, 4.242, 21.084], [0.582, 1.471, 20.341], [4.338, 2.992, 19.152], [2.495, 2.048, 19.072], [2.263, 5.628, 14.872], [1.656, 3.865, 16.538], [0.833, 9.336, 23.28], [9.581, 8.224, 22.992], [6.077, 0.249, 22.796], [0.829, 0.207, 24.749], [4.332, 4.087, 23.279], [2.579, 5.495, 22.795], [2.834, 9.686, 19.175], [10.39, 4.346, 14.429], [6.082, 6.749, 24.381], [6.076, 5.498, 22.794], [6.115, 5.617, 20.643], [0.86, 0.164, 17.724], [9.008, 1.562, 17.795], [4.333, 0.206, 24.752], [6.96, 3.142, 15.986], [6.083, 8.222, 22.993], [4.304, 1.578, 20.745], [9.57, 5.499, 22.795], [9.495, 5.421, 20.608], [9.537, 0.325, 20.748], [9.582, 2.974, 22.992], [2.582, 1.5, 24.379], [8.793, 3.058, 15.077], [4.332, 5.456, 24.75], [7.815, 9.529, 21.21], [6.146, 9.492, 19.255], [0.893, 4.797, 21.106], [7.792, 3.02, 18.869], [5.98, 4.33, 19.05], [0.847, 9.576, 21.081], [8.084, 9.901, 16.492], [4.901, 3.166, 14.338], [9.282, 9.707, 19.064], [8.152, 7.92, 17.583], [9.305, 4.005, 16.856], [4.961, 5.832, 15.861], [9.966, 9.689, 15.372], [6.14, 4.83, 14.283], [3.129, 4.776, 18.757], [2.256, 7.105, 19.353], [0.626, 2.183, 18.041], [6.6, 8.608, 15.684], [2.711, 6.143, 17.02], [7.671, 5.906, 15.938], [3.805, 6.831, 12.388], [0.848, 8.67, 18.669], [4.238, 2.63, 17.195], [8.369, 5.526, 18.719], [0.236, 0.61, 13.094], [6.539, 0.559, 16.782], [9.009, 5.685, 17.132], [1.498, 4.112, 14.811], [3.077, 9.42, 12.807], [6.053, 1.782, 19.014], [5.594, 9.759, 12.513]]}, "structure_after_r2SCAN": {"cell_angstrom": [10.5, 10.5, 30.0], "elements": "Si O O O O O O Si O Si O O Si O Si Si O O O O O O O Si O Si Si Si O Si O O Si O Si O O O Si Si O O O O O O Si Si O O O O O O Si Si O O O O O Si Si O O O O Si O Si O Si O Hf Hf O Hf Hf Hf O O Hf Hf O O Hf Hf O Hf O O O O O O O Hf O Hf Hf O O O Hf O O O O O O Hf O O Hf O O O Hf O O O Hf O O O Hf O Hf O O O O O O O Hf Hf O Hf Hf O O O O Pa O O Pa O O O O O O Pa O O Pa O Pa O O Pa O O O O V V O O O", "tags": "0001010101010001011001101010100111000001011010011110001100101100101111101222212122212212112121222111122122112211111112222221122111212121122121111111111111111111111111111111", "positions_angstrom": [[4.192, 7.309, 6.314], [10.113, 2.678, 6.99], [5.676, 0.878, 5.192], [4.488, 4.176, 11.981], [7.445, 2.252, 6.697], [4.634, 6.529, 20.481], [2.158, 2.069, 6.468], [6.17, 9.322, 11.038], [2.629, 6.923, 6.086], [10.335, 0.447, 14.446], [1.363, 6.406, 8.414], [2.456, 5.249, 10.565], [7.486, 5.762, 8.648], [6.693, 7.176, 8.535], [5.198, 10.013, 6.011], [8.144, 0.36, 9.798], [8.448, 8.192, 6.447], [7.74, 5.644, 10.274], [9.027, 6.957, 12.45], [10.499, 6.681, 6.047], [5.989, 3.708, 5.324], [2.383, 2.892, 13.431], [2.368, 7.796, 10.543], [3.377, 1.341, 7.264], [4.374, 0.072, 14.636], [1.363, 6.176, 6.787], [10.548, 0.137, 11.425], [5.959, 2.256, 6.074], [0.408, 1.729, 15.284], [1.162, 3.162, 7.15], [6.44, 9.789, 7.032], [6.544, 6.17, 12.574], [1.582, 6.47, 9.964], [9.003, 0.5, 11.158], [8.837, 1.728, 7.295], [5.156, 6.067, 5.954], [8.263, 9.516, 8.85], [6.666, 4.734, 7.694], [5.213, 7.354, 9.152], [10.419, 7.503, 11.849], [4.788, 8.552, 5.408], [2.87, 2.73, 10.928], [4.882, 6.002, 9.999], [4.737, 2.256, 7.174], [6.631, 0.236, 10.371], [1.644, 3.34, 8.706], [6.424, 5.077, 6.1], [4.268, 10.233, 13.076], [4.01, 1.056, 12.196], [4.44, 7.425, 17.132], [1.198, 7.367, 12.85], [8.926, 6.031, 7.965], [8.643, 1.626, 8.902], [3.774, 10.405, 6.68], [3.679, 2.654, 12.387], [7.68, 6.7, 11.551], [4.245, 7.67, 7.912], [7.83, 5.786, 5.6], [5.041, 8.644, 10.109], [1.404, 4.589, 6.464], [0.06, 5.913, 16.551], [2.629, 7.792, 12.174], [8.938, 6.659, 6.454], [8.978, 0.225, 6.682], [10.518, 9.025, 11.278], [2.813, 1.052, 8.761], [0.111, 6.492, 10.601], [2.035, 2.074, 9.755], [0.907, 1.07, 10.423], [3.917, 5.498, 11.203], [7.355, 8.221, 11.096], [8.029, 9.513, 7.24], [8.017, 6.417, 20.669], [9.823, 1.166, 23.927], [4.575, 8.999, 22.826], [1.076, 7.56, 24.351], [6.324, 1.164, 23.928], [6.336, 6.945, 16.477], [9.823, 6.415, 23.926], [4.705, 9.252, 20.754], [2.825, 7.883, 22.534], [8.073, 9.002, 22.83], [2.824, 6.412, 23.923], [4.543, 3.966, 20.656], [1.071, 5.12, 24.293], [1.074, 3.749, 22.825], [8.179, 7.774, 19.221], [8.069, 5.122, 24.3], [2.68, 0.34, 20.211], [10.214, 6.949, 19.379], [8.075, 2.314, 24.354], [8.726, 0.892, 14.38], [6.324, 2.635, 22.538], [10.071, 3.368, 18.93], [8.075, 7.564, 24.354], [4.573, 7.561, 24.352], [8.072, 3.752, 22.828], [7.845, 3.74, 13.111], [5.328, 1.61, 15.441], [6.28, 0.132, 20.204], [8.125, 1.241, 20.233], [2.824, 2.632, 22.533], [4.572, 2.311, 24.352], [4.63, 8.038, 19.124], [8.069, -0.127, 24.302], [9.812, -0.087, 22.343], [1.882, 7.62, 16.561], [6.37, 6.744, 18.645], [1.076, 2.311, 24.351], [2.82, -0.092, 22.341], [2.975, 5.293, 20.215], [8.009, 3.911, 20.612], [0.773, 1.24, 20.113], [4.544, 2.715, 18.801], [2.663, 1.904, 18.802], [2.333, 5.352, 14.544], [1.763, 3.73, 16.326], [1.074, 8.999, 22.826], [9.823, 7.887, 22.538], [6.319, -0.088, 22.342], [1.071, -0.13, 24.295], [4.574, 3.75, 22.825], [2.821, 5.158, 22.341], [3.094, 9.444, 18.805], [10.42, 4.097, 14.068], [6.324, 6.412, 23.927], [6.318, 5.161, 22.34], [6.336, 5.324, 20.212], [1.144, 0.014, 17.554], [9.246, 1.229, 17.644], [4.574, -0.13, 24.298], [6.88, 3.033, 15.342], [6.325, 7.885, 22.539], [4.512, 1.25, 20.359], [9.812, 5.162, 22.341], [9.752, 5.126, 20.177], [9.729, 0.045, 20.272], [9.824, 2.636, 22.538], [2.824, 1.163, 23.925], [8.81, 2.896, 14.616], [4.574, 5.119, 24.296], [8.056, 9.194, 20.746], [6.405, 9.212, 18.732], [1.145, 4.521, 20.657], [7.982, 2.754, 18.544], [6.202, 4.043, 18.612], [1.049, 9.246, 20.547], [8.244, 9.724, 16.318], [4.85, 2.738, 13.775], [9.48, 9.344, 18.589], [8.322, 7.54, 17.124], [9.134, 3.674, 16.49], [4.993, 5.572, 15.533], [10.151, 9.566, 15.277], [6.134, 4.569, 13.868], [3.416, 4.552, 18.356], [2.548, 6.873, 18.982], [0.838, 2.015, 17.672], [6.722, 8.564, 15.476], [2.979, 5.866, 16.599], [7.655, 5.655, 15.476], [3.769, 6.64, 12.372], [1.126, 8.438, 18.346], [4.332, 2.398, 16.831], [8.54, 5.272, 18.356], [0.464, 0.44, 12.971], [6.835, 0.592, 16.34], [9.018, 5.456, 16.698], [1.514, 3.863, 14.564], [3.062, 9.19, 12.792], [6.242, 1.521, 18.649], [5.647, 9.57, 12.537]]}, "run_times": ["melt and quench of 2 cells with the learned potential PET-MAD, 64 runs (172 atoms): 1,989 to 6,439 s each on 4 vCPUs (AMD EPYC, Intel Xeon).", "r²SCAN relaxation, 128 runs (172 atoms): 423 to 2,079 s each on 16 vCPUs (AMD EPYC, Intel Xeon).", "HSE06 single point, 4 runs (172 atoms): 623 to 1,666 s each on 16 vCPUs (AMD EPYC, Intel Xeon)."]}